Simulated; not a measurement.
{"formula": "Ba2YF7", "space_group": "Pnma", "property": "spin–orbit splittings at the band edges", "method": {"name": "r²SCAN with spin–orbit coupling", "program": "dft", "known_error": "In our tests on 11 semiconductors with no atom heavier than tellurium, r²SCAN's split-off energies were typically 5% under the measured ones (in Carrier and Wei, arXiv:cond-mat/0403409), while its gaps are usually too narrow, and its spin splittings have had only one test against measurement (Sakano et al., arXiv:1205.3005)."}, "notes": ["The bands, and so the gap, were made self-consistent with spin–orbit coupling, with no atom moved.", "The crystal has an inversion, which with time reversal keeps every level twofold, so no band's spins are split.", "Coordinates of k are in the reciprocal axes of the conventional cell.", "The remaining notes are on the crystal's structure and ground state.", "The gap of a halide in r²SCAN is typically 25 to 35% too narrow, by our tests."], "caution": "The crystal's structure or ground state is in some doubt; see the notes after the results.", "values": {"r²SCAN_gap_without_the_coupling_eV": 6.99, "r²SCAN_gap_with_the_coupling_eV": 6.98, "valence_top_at": "near k = (0, 0.33, 0.5)", "conduction_bottom_at": "Γ", "valence_spin_splitting_meV": 0, "valence_spin_splitting_coefficient_α_eV_Å": 0, "conduction_spin_splitting_meV": 0, "conduction_spin_splitting_coefficient_α_eV_Å": 0}, "structure": {"cell": {"a": 8.882, "b": 8, "c": 11.197}, "sites": [["Ba", "4c", 0.1034, 0.25, 0.2434], ["Ba", "4c", 0.306, 0.25, 0.8952], ["Y", "4c", 0.3161, 0.25, 0.5553], ["F", "4c", 0.0463, 0.25, 0.0126], ["F", "4c", 0.0926, 0.25, 0.6259], ["F", "4c", 0.3624, 0.25, 0.1254], ["F", "8d", 0.1261, 0.5702, 0.1929], ["F", "8d", 0.2472, 0.5744, 0.9137]], "relaxed_in": "r²SCAN", "starting_structure": "a calculated one from the Alexandria database"}, "ground_state": {"method": "r²SCAN", "program": "dft", "energy_above_hull_meV_per_atom": 113, "magnetic_order": "none"}, "notes_on_the_results": {"notes": ["Without the coupling, neither edge is a threefold level that lies clear of the other bands, so no split-off energy is given.", "The remaining notes are on the crystal's structure and ground state.", "Another structure of this formula, one from the Materials Project in space group P2_1/c, lies 95 meV per atom below the crystal."]}, "run_times": {"this_property": ["r²SCAN+SOC single point with band energies (40 atoms, 18 k-points, with a search for the band edges over many further k-points): 88 s on 16 vCPUs (Intel Xeon)."]}}